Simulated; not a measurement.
{"formula": "CoC6O2N6H8", "space_group": "C2/m", "property": "orbital make-up of the electronic states", "method": {"name": "r²SCAN+rVV10, with Löwdin's projections of the states", "program": "our DFT code", "known_error": "In our tests on 61 crystals, our DFT code and VASP agreed within 0.05 eV on a centre and 1 point on a share nine times in ten, but another choice of orbitals often changes a share by 10 to 60% of itself, and typically moves a centre by 0.1 eV, or by 0.3 for an early metal's d and 0.7 for a metal's p."}, "notes": ["Our DFT code projects the states on free atoms' orbitals, made orthogonal by Löwdin's method, and our own script averages over energy, so counts and shares are approximate.", "A shell's centre is the mean energy of the middle 80% of its filled states, over all its element's atoms, and its marks are the means around their 10% and 90% points. Its count includes its share of the bonds, so a formally empty shell has one too.", "What a shell has below the lowest energy that is counted, as in the 2s bands of N, O and F, is left out, so its count can be short.", "Energies are from the valence-band top, and states are counted down to −12 eV. A shell may have gaps between its marks, so its centre is a mean and needn't be a level. Weight in a distant band can pull a mark far out, and the centre too.", "The shares of the highest filled and the lowest empty state are means over any states that are degenerate with them. Those within 0.3 eV can differ, since a flatter band nearby can outweigh that state.", "The rest of the states lies in shells that aren't named, such as most elements' outer s, or in no orbital, as between the atoms. Most metals' empty p shells aren't projected on, so their neighbours' counts and shares take in part of that weight.", "The remaining notes are on the crystal's structure and ground state.", "Without a U, the gap in r²SCAN+rVV10 of a compound with moments on an open d shell can be several times too narrow.", "r²SCAN+rVV10 can choose the wrong magnetic order, or give one to a crystal that really has none."], "caution": "The crystal's structure or ground state is in some doubt; see the notes after the results.", "values": {"filled_shells": {"Co 3d": {"electrons_per_atom": 7.2, "centre_eV": -2.08, "lower_mark_eV": -5.9, "upper_mark_eV": -0.3}, "C 2p": {"electrons_per_atom": 2.2, "centre_eV": -5.6, "lower_mark_eV": -7.6, "upper_mark_eV": -3.3}, "O 2p": {"electrons_per_atom": 4.5, "centre_eV": -5.28, "lower_mark_eV": -8.9, "upper_mark_eV": -2.0}, "N 2p": {"electrons_per_atom": 3.5, "centre_eV": -4.56, "lower_mark_eV": -7.1, "upper_mark_eV": -1.7}, "H 1s": {"electrons_per_atom": 0.5, "centre_eV": -5.73, "lower_mark_eV": -8.9, "upper_mark_eV": -2.6}}, "shares_within_0.3_eV_of_the_valence_band_top_percent": {"Co 3d": 83, "N 2p": 9, "C 2p": 5, "O 2p": 1, "the rest": 1}, "shares_within_0.3_eV_of_the_conduction_band_bottom_percent": {"Co 3d": 89, "O 2p": 4, "C 2p": 4, "N 2p": 2, "the rest": 1}, "shares_of_the_highest_filled_state_percent": {"Co 3d": 78, "N 2p": 16, "C 2p": 3, "O 2p": 1, "the rest": 1}, "shares_of_the_lowest_empty_state_percent": {"Co 3d": 88, "C 2p": 6, "O 2p": 4, "N 2p": 1, "the rest": 1}, "other_spins_edge_below_the_valence_band_top_eV": 0.95, "other_spins_edge_above_the_conduction_band_bottom_eV": 2.4, "top_and_bottom_have_opposite_spins": false}, "structure": {"cell": {"a": 11.84, "b": 7.31, "c": 6.358, "beta": 120}, "sites": [["Co", "2a", 0, 0, 0], ["C", "4i", 0.23, 0, 0.8824], ["C", "8j", 0.0838, 0.3456, 0.3516], ["O", "4i", 0.1853, 0, 0.0535], ["N", "4i", 0.3763, 0, 0.5326], ["N", "8j", 0.0533, 0.2012, 0.2634], ["H", "4i", 0.1444, 0, 0.7016], ["H", "4i", 0.2581, 0, 0.222], ["H", "8j", 0.2119, 0.3774, 0.0946]], "relaxed_in": "r²SCAN+rVV10", "starting_structure": "a measured one from the Crystallography Open Database"}, "ground_state": {"method": "r²SCAN+rVV10", "program": "our DFT code", "energy_above_hull_meV_per_atom": 290, "magnetic_order": "ferromagnetic", "kind_of_order_is_decided_in_this_method": false}, "notes_on_the_results": {"notes": ["The remaining notes are on the crystal's structure and ground state.", "Its volume ends 6% smaller than in the measured structure from which it began. The calculation leaves out thermal and zero-point expansion.", "The magnetic order is undecided, since the lowest states are too close to rank with confidence.", "The gap depends on the order: in r²SCAN+rVV10 and on the same k-points, another state, with opposed spins and no net moment, has a gap that is 0.27 eV wider."]}, "run_times": {"this_property": ["Our DFT code, r²SCAN+rVV10 single point with density of states (23 atoms, 5×5×5 k-mesh, 10×10×10 k-mesh for the density of states, spin-polarised): 57 s on 16 vCPUs (AMD EPYC)."]}}